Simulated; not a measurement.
{"formula": "KCo2Se2", "space_group": "I4/mmm", "property": "band gap and magnetic moments under pressure", "method": {"name": "r²SCAN, from cells of slightly less and more volume with the shape and atoms relaxed, at 0 K", "program": "dft", "known_error": "In our tests of r²SCAN on nine mostly stiff crystals without moments, the gap's dE/d ln V was on average 1.0 eV from the measured one and its dE/dP 7 meV per GPa, though a soft crystal's error per GPa can be many times that, and those tests say nothing of a magnet's slopes."}, "notes": ["The remaining notes are on the crystal's structure and ground state.", "r²SCAN's large moments can open a gap in a chalcogenide or pnictide of Fe, Co or Ni that is really a metal, as FeSe is, though a real gap may also be over twice as wide.", "r²SCAN can choose the wrong magnetic order, or give one to a crystal that really has none.", "r²SCAN puts the magnetic metals Cr, Fe and Co too low in energy beside many of their compounds, so this crystal's energy above the hull may be too high."], "caution": "Some of these results are doubtful; see the notes after them.", "values": {"gap_slope_with_pressure_meV_per_GPa": null, "gap_slope_with_log_volume_eV": null, "least_direct_gap_slope_with_log_volume_eV": 0.83, "log_moment_slope_with_log_volume": 0.26, "hydrostatic_bulk_modulus_GPa": 40.4}, "structure": {"cell": {"a": 3.817, "c": 14.336}, "sites": [["K", "2a", 0, 0, 0], ["Co", "4d", 0, 0.5, 0.25], ["Se", "4e", 0, 0, 0.3561]], "relaxed_in": "r²SCAN", "starting_structure": "a calculated one from the Materials Project"}, "ground_state": {"method": "r²SCAN", "program": "dft", "energy_above_hull_meV_per_atom": 45, "band_gap_eV": 0.47, "magnetic_order": "antiferromagnetic", "kind_of_order_is_decided_in_this_method": false}, "notes_on_the_results": {"notes": ["With 2% less and more volume (steps of 0.02 in ln V), and the shape and atoms relaxed, in the same magnetic order, the pressure changes by +0.85 and −0.76 GPa, which is a bulk modulus of 40.4 GPa. Each 1% of volume changes a by 0.26% and c by 0.49%.", "The r²SCAN gap changes by −20 meV when squeezed and by +7 meV when stretched. Those make no single slope, as the bottom of the conduction bands moves to another k-point when stretched. The squeezed side alone gives a dE/d ln V of 0.98 eV and the stretched side 0.33, and neither counts as a result.", "The least direct gap changes by −18 meV when squeezed and by +15 meV when stretched, so its dE/d ln V is 0.83 eV and its dE/dP is −20.6 meV per GPa.", "The integral of the spin density's size, which is 0.93 μB per atom, changes by −0.54% when squeezed and by +0.50% when stretched, so d ln m/d ln V is 0.26.", "A slope of under 1 eV in the volume is within the method's error, so even its sign is unsure.", "The remaining notes are on the crystal's structure and ground state.", "In its magnetic order, a distortion strains the crystal by up to 0.4% and shifts atoms by up to 0.09 Å, which is averaged out in the structure that is given."]}, "run_times": {"this_property": ["r²SCAN relaxation in a fixed cell, 6 runs (20 atoms, 135 k-points, spin-polarised): from 26 s (1 step) to 50 s (4 steps) on 16 vCPUs (AMD EPYC), summing to 3.8 min.", "r²SCAN single point with band energies, 3 runs (20 atoms, 135 k-points, bands at 29 k-points, spin-polarised): 30 to 32 s each on 16 vCPUs (AMD EPYC), summing to 93 s.", "Together these used 86 vCPU-minutes."]}}